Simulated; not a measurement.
{"formula": "BaSeF6", "space_group": "R-3m", "property": "phonon spectrum", "method": {"name": "harmonic phonons by finite displacements in r²SCAN", "program": "Our DFT code for the forces and phonopy 4.13 for the interpolation, with our own scripts for the force constants and sums", "known_error": "In our tests of r²SCAN, 11 of 136 crystals with a measured structure had an imaginary mode, and in 7 crystals whose lowest mode was at 20i to 73i cm⁻¹, VASP's lay within 9 cm⁻¹ of it."}, "notes": ["The force constants are from frozen waves at 6 distinct wavevectors, on a superlattice that is at least 13 Å across.", "The LO–TO splitting is from Born charges and ε∞ found by perturbation theory in our DFT code with r²SCAN.", "The zone's boundary is listed only where a wave doubles the cell.", "The dispersion's lines are in the reciprocal axes of the conventional cell, and run from Γ up to the wave that doubles the primitive cell. A point with * is interpolated, which is least sure for the lowest branches, and can make a real mode imaginary. At ζ = 0 the longitudinal modes have their shift for that direction.", "A negative frequency is an imaginary one.", "Wavevectors q are in the reciprocal axes of the conventional cell. After ≡ comes the shortest equivalent one.", "The remaining notes are on the crystal's structure and ground state.", "The gap of a halide in r²SCAN is typically 25 to 35% too narrow, by our tests."], "caution": "Some of these results are doubtful; see the notes after them.", "structure": {"cell": {"a": 7.506, "c": 7.316}, "sites": [["Ba", "3a", 0, 0, 0], ["Se", "3b", 0, 0, 0.5], ["F", "18h", 0.1176, 0.8824, 0.6639]], "relaxed_in": "r²SCAN", "starting_structure": "a calculated one from the Alexandria database"}, "values": {"has_imaginary_modes": true, "most_imaginary_frequency_cm-1": -143, "most_imaginary_at": "q = (0, 0, 3/2) ≡ (0, 1, 1/2)", "highest_frequency_cm-1": 557, "optical_frequencies_at_gamma_cm-1": [-124, -124, -46, 41, 101, 101, 132, 132, 169, 200, 208, 208, 240, 242, 242, 334, 359, 359, 400, 400, 550], "frequencies_at_zone_boundary_cm-1": {"q = (0, 0, 3/2) ≡ (0, 1, 1/2)": [-143, -143, 58, 83, 83, 97, 99, 99, 101, 119, 119, 159, 193, 193, 212, 212, 247, 258, 369, 383, 383, 418, 418, 544], "q = (0, 1/2, 1)": [-131, -41, 31, 67, 86, 87, 91, 120, 123, 124, 125, 141, 186, 206, 217, 219, 241, 260, 342, 376, 400, 429, 460, 542], "q = (1/2, 0, 1/2)": [-94, 48, 61, 77, 82, 92, 103, 104, 119, 122, 122, 167, 204, 206, 219, 222, 242, 251, 341, 373, 383, 389, 533, 543]}, "dispersion_cm-1": {"(ζ, 0, 0)": {"ζ = 0": [-124, -79, -46, 0, 0, 0, 41, 101, 132, 132, 139, 169, 200, 208, 208, 240, 242, 242, 334, 359, 401, 401, 530, 550], "ζ = 3/8*": [-123, -67, 28, 41, 65, 77, 92, 95, 106, 123, 132, 171, 186, 204, 204, 238, 248, 248, 337, 355, 402, 405, 506, 544], "ζ = 3/4*": [-91, -49, 43, 72, 79, 89, 90, 99, 113, 123, 128, 160, 198, 200, 209, 220, 233, 265, 365, 367, 408, 413, 459, 542], "ζ = 9/8*": [-77, -53, 46, 76, 78, 82, 91, 113, 115, 122, 124, 169, 192, 202, 212, 215, 225, 269, 371, 375, 406, 430, 436, 542], "ζ = 3/2": [-131, -41, 31, 67, 86, 87, 91, 120, 123, 124, 125, 141, 186, 206, 217, 219, 241, 260, 342, 376, 400, 429, 460, 542]}, "(ζ, ζ, 0)": {"ζ = 0": [-124, -79, -46, 0, 0, 0, 41, 101, 132, 132, 139, 169, 200, 208, 208, 240, 242, 242, 334, 359, 401, 401, 530, 550], "ζ = 1/6*": [-126, -67, 16, 32, 47, 62, 81, 95, 116, 125, 135, 180, 181, 202, 209, 239, 245, 249, 332, 357, 402, 403, 515, 546], "ζ = 1/4*": [-128, -52, 23, 47, 72, 88, 92, 101, 103, 118, 132, 165, 189, 196, 210, 235, 250, 251, 334, 358, 404, 406, 500, 543], "ζ = 1/3*": [-130, -35, 28, 58, 77, 89, 101, 109, 111, 116, 129, 151, 189, 199, 212, 228, 249, 255, 339, 362, 404, 413, 483, 542], "ζ = 1/2": [-131, -41, 31, 67, 86, 87, 91, 120, 123, 124, 125, 141, 186, 206, 217, 219, 241, 260, 342, 376, 400, 429, 460, 542]}, "(0, 0, ζ)": {"ζ = 0": [-124, -124, -46, 0, 0, 0, 101, 101, 132, 132, 159, 196, 200, 208, 208, 240, 242, 242, 359, 359, 401, 401, 523, 550], "ζ = 3/8*": [-70, -70, -28, 48, 48, 72, 107, 107, 131, 131, 136, 194, 196, 207, 207, 234, 234, 239, 366, 366, 410, 410, 508, 557], "ζ = 3/4": [-30, -30, 51, 74, 90, 90, 112, 112, 120, 120, 122, 184, 200, 200, 213, 223, 223, 253, 378, 378, 420, 420, 473, 540], "ζ = 9/8*": [-91, -91, 56, 78, 78, 83, 96, 102, 102, 122, 122, 168, 195, 195, 215, 215, 217, 276, 376, 376, 400, 422, 422, 545], "ζ = 3/2": [-143, -143, 58, 83, 83, 97, 99, 99, 101, 119, 119, 159, 193, 193, 212, 212, 247, 258, 369, 383, 383, 418, 418, 544]}}, "density_of_states": {"bin_width_cm-1": 40, "percent_of_modes": [2, 10, 19, 10, 7, 14, 6, 0, 4, 8, 5, 2, 2, 5], "percent_imaginary": 8.0}, "mean_frequency_cm-1": null, "zero_point_energy_meV_per_atom": null, "vibrational_entropy_J_per_K_mol_atoms": null, "isochoric_heat_capacity_J_per_K_mol_atoms": null}, "ground_state": {"method": "r²SCAN", "program": "our DFT code", "energy_above_hull_meV_per_atom": 44, "magnetic_order": "none"}, "notes_on_the_results": {"notes": ["There are imaginary modes at 6 of the 6 wavevectors that were calculated. The lowest calculated mode is 143i cm⁻¹ at q = (0, 0, 3/2) ≡ (0, 1, 1/2). It has 96% of its kinetic energy on F. F moves furthest. So the crystal would distort at 0 K, unless zero-point motion prevents it. Heat can make such a structure stable, which harmonic phonons can't show.", "The optical frequencies at Γ are without the shift of the longitudinal modes, which takes none above the highest.", "The sums over the modes don't count as values, since they need every mode to be real. With every imaginary mode, which is 8.0% of all, taken as a real one of the same size, the sums over the zone give a mean frequency of 210 cm⁻¹, a zero-point energy of 39.1 meV per atom, and at 298 K an entropy of 32.0 and a heat capacity of 22.3 J/(K·mol of atoms). The lowest gap in the spectrum runs from 276 to 332 cm⁻¹."]}, "run_times": {"this_property": ["Our DFT code, r²SCAN single point, 28 runs: from 8 s (8 atoms, 128 k-points) to 35 s (16 atoms, 64 k-points) on 4 vCPUs (Intel Xeon), summing to 12 min.", "Our DFT code, r²SCAN single point, 11 runs (32 atoms, 32 k-points): 10 to 27 s each on 16 vCPUs, summing to 3.5 min.", "Our DFT code, r²SCAN DFPT permittivity and Born charges with their ground state (8 atoms, 100 k-points, further k-points of its own for the field's response): 21 s on 4 vCPUs (Intel Xeon).", "phonopy, phonon spectrum and thermal properties from given force constants (8 atoms): 2 s on 4 vCPUs (AMD EPYC).", "phonopy, phonon density of states from given force constants (8 atoms): 2 s on 4 vCPUs (AMD EPYC).", "phonopy, phonon dispersion from given force constants (8 atoms): 1 s on 4 vCPUs (AMD EPYC).", "Together these used 1.8 vCPU-hours."]}}